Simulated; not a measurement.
{"formula": "MgZn", "space_group": "Pnma", "property": "orbital make-up of the electronic states", "method": {"name": "r²SCAN, with Löwdin's projections of the states", "program": "our DFT code", "known_error": "In our tests on 61 crystals, our DFT code and VASP agreed within 0.05 eV on a centre and 1 point on a share nine times in ten, but another choice of orbitals often changes a share by 10 to 60% of itself, and typically moves a centre by 0.1 eV, or by 0.3 for an early metal's d and 0.7 for a metal's p."}, "notes": ["Our DFT code projects the states on free atoms' orbitals, made orthogonal by Löwdin's method, and our own script averages over energy, so counts and shares are approximate.", "A shell's centre is the mean energy of the middle 80% of its filled states, over all its element's atoms, and its marks are the means around their 10% and 90% points. Its count includes its share of the bonds, so a formally empty shell has one too.", "In our tests against measurement (in arXiv:1505.05245 and arXiv:2007.11150), r²SCAN put the d states of Zn and Cd 1.6 to 3.2 eV too high.", "Energies are from the Fermi level, and states are counted down to −17 eV. A shell may have gaps between its marks, so its centre is a mean and needn't be a level. Weight in a distant band can pull a mark far out, and the centre too.", "Densities of states are of both spins, and are converged to about 5%, except beside narrow peaks and in dips. Those at the Fermi level are averaged over about 0.1 eV, so beside a steep edge they take in its tail."], "caution": "Some of these results are doubtful; see the notes after them.", "values": {"filled_shells": {"Zn 3d": {"electrons_per_atom": 10.0, "centre_eV": -7.71, "lower_mark_eV": -8.0, "upper_mark_eV": -7.4}}, "states_at_the_fermi_level_per_eV_per_atom": 0.27, "mean_states_per_eV_per_atom_in_ranges_from_the_fermi_level": {"−1.5 to 0 eV": 0.32, "−0.3 to 0 eV": 0.27, "0 to 0.3 eV": 0.25, "0 to 1.5 eV": 0.28}, "shares_at_the_fermi_level_percent": {"Zn 3d": 1, "the rest": 99}, "states_at_the_fermi_level_per_eV_per_atom_of_its_element": {"Zn 3d": 0.004}}, "structure": {"cell": {"a": 5.758, "b": 4.412, "c": 5.571}, "sites": [["Mg", "4c", 0.1444, 0.25, 0.1317], ["Zn", "4c", 0.0471, 0.25, 0.6305]], "relaxed_in": "r²SCAN", "starting_structure": "a calculated one from the Alexandria database"}, "ground_state": {"method": "r²SCAN", "program": "our DFT code", "energy_above_hull_meV_per_atom": 44, "magnetic_order": "none"}, "notes_on_the_results": {"notes": ["Within 1.5 eV of the Fermi level the density of states, per eV and atom and averaged over about 0.1 eV, is highest (0.40) at −1.30 eV. Within 1.5 eV of the Fermi level it is lowest (0.25) at +0.20 eV.", "The rest of the states lies in shells that aren't named, such as most elements' outer s, or in no orbital, as between the atoms. At the Fermi level it is so large that the named shells are a poor description. Most metals' empty p shells aren't projected on, so their neighbours' counts and shares take in part of that weight.", "The remaining notes are on the crystal's structure and ground state.", "Another structure of this formula, one built by analogy with a form of MgCo, in space group Fd-3m, lies 41 meV per atom below the crystal."]}, "run_times": {"this_property": ["Our DFT code, r²SCAN single point with density of states (8 atoms, 336 k-points, 2,160-point k-mesh for the density of states): 18 s on 16 vCPUs (Intel Xeon)."]}}